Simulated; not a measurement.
{"series": "One C atom in each repeat of the asymmetric 52.2° boundary (3 -4 0)/(2 -11 10) (Σ75) of Mo (bcc)", "what_changes": "its site, of which the three lowest are chosen and the rest sampled", "about": "These values are gathered from the members' own records, and the series may have further members that aren't given here. A pair of members is compared in the methods that have both. The methods disagree on it if two put it in opposite orders, each by more than any stated margin, and it's otherwise too close to tell if one is within that margin. Signs are counted likewise. A percentage is null where the mean size is within the margin. Agreement between methods doesn't show that they're right.", "quantities": [{"quantity": "the added specific resistance at 300 K, in fΩ m²", "methods_and_checks": ["Plane-wave DFT, of one flat boundary in a small repeat, which r²SCAN relaxed from learned potentials' proposals. Clean, it has about 0.94 fΩ m² in r²SCAN. A resistance is from the Landauer transmission, and leaves out the perfect crystals' ballistic one. We found no usable measurement of what a known amount of an impurity adds to a boundary's resistance. On elemental metals' clean boundaries this method missed its lab check, as in earlier studies, since real polycrystals resisted up to several times as much. These energies haven't been compared with measurements."], "members": [{"member": "number 1 of a learned potential's 140 sites", "r²SCAN": 0.023, "PBEsol": 0.02, "LAK": 0.025}, {"member": "number 2 of a learned potential's 140 sites", "r²SCAN": 0.014, "PBEsol": 0.015, "LAK": 0.014}, {"member": "number 3 of a learned potential's 140 sites", "r²SCAN": 0.024, "PBEsol": 0.024, "LAK": 0.023}, {"member": "number 11 of a learned potential's 140 sites", "r²SCAN": 0.04, "PBEsol": 0.038, "LAK": 0.044}, {"member": "number 26 of a learned potential's 140 sites", "r²SCAN": 0.01, "PBEsol": 0.006, "LAK": 0.012}, {"member": "number 42 of a learned potential's 140 sites", "r²SCAN": 0.03, "PBEsol": 0.025, "LAK": 0.035}, {"member": "number 57 of a learned potential's 140 sites", "r²SCAN": 0.028, "PBEsol": 0.023, "LAK": 0.032}, {"member": "number 72 of a learned potential's 140 sites", "r²SCAN": 0.009, "PBEsol": 0.004, "LAK": 0.013}, {"member": "number 87 of a learned potential's 140 sites", "r²SCAN": 0.039, "PBEsol": 0.035, "LAK": 0.041}, {"member": "number 102 of a learned potential's 140 sites", "r²SCAN": 0.06, "PBEsol": 0.057, "LAK": 0.063}, {"member": "number 118 of a learned potential's 140 sites", "r²SCAN": 0.023, "PBEsol": 0.027, "LAK": 0.018}, {"member": "number 133 of a learned potential's 140 sites", "r²SCAN": 0.021, "PBEsol": 0.022, "LAK": 0.019}], "agreement": {"margin": 0.01, "all methods": {"on_each_member's_sign": {"agree": 10, "disagree": 0, "too_close_to_tell": 2}, "on_each_pair's_order": {"agree": 32, "disagree": 0, "too_close_to_tell": 34}}, "PBEsol against r²SCAN": {"on_each_member's_sign": {"agree": 10, "disagree": 0, "too_close_to_tell": 2}, "on_each_pair's_order": {"agree": 38, "disagree": 0, "too_close_to_tell": 28}, "mean_difference": -0.00208, "mean_absolute_difference_as_percent_of_the_mean_size": 11.5, "mean_absolute_difference_in_changes_between_members_as_percent_of_their_mean_size": 20.7}, "LAK against r²SCAN": {"on_each_member's_sign": {"agree": 10, "disagree": 0, "too_close_to_tell": 2}, "on_each_pair's_order": {"agree": 35, "disagree": 0, "too_close_to_tell": 31}, "mean_difference": 0.0015, "mean_absolute_difference_as_percent_of_the_mean_size": 10.6, "mean_absolute_difference_in_changes_between_members_as_percent_of_their_mean_size": 20.8}}}, {"quantity": "the segregation energy from the bulk, in eV for each guest, which favours the boundary if negative", "methods_and_checks": ["Plane-wave DFT, of one flat boundary in a small repeat, which r²SCAN relaxed from learned potentials' proposals. Clean, it has about 0.94 fΩ m² in r²SCAN. A resistance is from the Landauer transmission, and leaves out the perfect crystals' ballistic one. We found no usable measurement of what a known amount of an impurity adds to a boundary's resistance. On elemental metals' clean boundaries this method missed its lab check, as in earlier studies, since real polycrystals resisted up to several times as much. These energies haven't been compared with measurements."], "members": [{"member": "number 1 of a learned potential's 140 sites", "r²SCAN": -2.4, "PBEsol": -2.42, "RPBE": -2.14}, {"member": "number 2 of a learned potential's 140 sites", "r²SCAN": -2.21, "PBEsol": -2.25, "RPBE": -1.99}, {"member": "number 3 of a learned potential's 140 sites", "r²SCAN": -2.19, "PBEsol": -2.18, "RPBE": -2.01}, {"member": "number 11 of a learned potential's 140 sites", "r²SCAN": -1.65, "PBEsol": -1.62, "RPBE": -1.47}, {"member": "number 26 of a learned potential's 140 sites", "r²SCAN": -1.56, "PBEsol": -1.53, "RPBE": -1.44}, {"member": "number 42 of a learned potential's 140 sites", "r²SCAN": -1.46, "PBEsol": -1.45, "RPBE": -1.35}, {"member": "number 57 of a learned potential's 140 sites", "r²SCAN": -1.15, "PBEsol": -1.15, "RPBE": -1.05}, {"member": "number 72 of a learned potential's 140 sites", "r²SCAN": -0.92, "PBEsol": -0.89, "RPBE": -0.84}, {"member": "number 87 of a learned potential's 140 sites", "r²SCAN": -0.6, "PBEsol": -0.64, "RPBE": -0.57}, {"member": "number 102 of a learned potential's 140 sites", "r²SCAN": -0.4, "PBEsol": -0.44, "RPBE": -0.42}, {"member": "number 118 of a learned potential's 140 sites", "r²SCAN": -0.23, "PBEsol": -0.21, "RPBE": -0.2}, {"member": "number 133 of a learned potential's 140 sites", "r²SCAN": 0.01, "PBEsol": 0.02, "RPBE": 0.0}], "agreement": {"margin": 0.1, "all methods": {"on_each_member's_sign": {"agree": 11, "disagree": 0, "too_close_to_tell": 1}, "on_each_pair's_order": {"agree": 63, "disagree": 0, "too_close_to_tell": 3}}, "PBEsol against r²SCAN": {"on_each_member's_sign": {"agree": 11, "disagree": 0, "too_close_to_tell": 1}, "on_each_pair's_order": {"agree": 63, "disagree": 0, "too_close_to_tell": 3}, "mean_difference": 0.0, "mean_absolute_difference_as_percent_of_the_mean_size": 1.9, "mean_absolute_difference_in_changes_between_members_as_percent_of_their_mean_size": 3.3}, "RPBE against r²SCAN": {"on_each_member's_sign": {"agree": 11, "disagree": 0, "too_close_to_tell": 1}, "on_each_pair's_order": {"agree": 63, "disagree": 0, "too_close_to_tell": 3}, "mean_difference": 0.107, "mean_absolute_difference_as_percent_of_the_mean_size": 9.1, "mean_absolute_difference_in_changes_between_members_as_percent_of_their_mean_size": 11.0}}}]}